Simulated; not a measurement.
{"formula": "Cd2O(OH)2", "space_group": "P-3m1", "property": "refractive index and optical absorption", "method": {"name": "r²SCAN+rVV10 by independent particles, moved to HSE06's gap, without excitons, local fields, phonons or spin–orbit coupling", "program": "dft", "known_error": "In our tests on 54 crystals with direct gaps over 1.2 eV, it missed the refractive index measured below the gap by 3% on average, while Abbe numbers were about a quarter too high, and absorption near the edge was often only half the measured."}, "notes": ["Local fields would lower the index and the absorption most for light polarised perpendicular to its layers. In our tests on four layered semiconductors, that index less the one within the layers was 0.2 to 0.6 too high, so a large birefringence may be half the real one, and a small one many times too small or of the wrong sign.", "The onsets share the error of HSE06's gap. In our tests on 31 oxides and halides of Zn, Cd, Ga, In, Ge, Sn or Sb, HSE06's gap was nearly always narrower than the measured one, by 0.55 eV on average.", "The remaining notes are on the crystal's structure and ground state.", "The gap of an oxide of Zn, Cd, In or tetravalent Sn in r²SCAN+rVV10 is often half the real one."], "values": {"refractive_index_at_long_wavelengths": 1.92, "electronic_permittivity": 3.7, "refractive_index_at_589_nm": 2.01, "refractive_index_at_589_nm_by_polarisation": {"across c": 2.07, "along c": 1.88}, "birefringence_at_long_wavelengths": 0.114, "birefringence_at_589_nm": 0.188, "abbe_number": null, "onset_of_direct_absorption_at_1_per_μm_eV": 2.39, "onset_above_band_gap_eV": 0.16, "onset_of_direct_absorption_at_10_per_μm_eV": 3.91, "direct_absorption_at_589_nm_per_μm": 0, "efficiency_of_an_ideal_solar_cell_0.5_μm_thick_by_direct_absorption_percent": 13.1}, "structure": {"cell": {"a": 3.405, "c": 7.59}, "sites": [["Cd", "2d", "1/3", "2/3", 0.1738], ["O", "1a", 0, 0, 0], ["O", "2d", "1/3", "2/3", 0.6737], ["H", "2d", "1/3", "2/3", 0.5467]], "relaxed_in": "r²SCAN+rVV10", "starting_structure": "a calculated one, made by putting other elements into a structure from the Materials Project or the Crystallography Open Database and relaxing it with the learned potential PET-OMat"}, "ground_state": {"method": "r²SCAN+rVV10", "program": "dft", "energy_above_hull_meV_per_atom": 30, "magnetic_order": "none"}, "notes_on_the_results": {"notes": ["Every transition is moved up by 0.99 eV, which makes the least direct gap 2.24 eV, as in HSE06. That is also its band gap.", "The transition across r²SCAN+rVV10's least direct gap, at Γ, is weak: its Kane energy 2|p|²/m is 0.51 eV, as a mean over polarisations (0.76 across c and 0.00 along c). That is summed over the 2 transitions within about 0.03 eV of the lowest. The first transition at that point whose mean Kane energy is 1 eV or more lies 1.34 eV higher.", "Some polarisation reaches 1 per μm at 2.31 eV, and at 4.28 eV all of them do, a spread of 1.97 eV. By axis, it is first reached at 2.31 eV across c and 4.28 eV along c.", "Up to 9 eV, the mean ε₂, smoothed by 0.1 eV, has a peak of 2.7 at 7.6 eV.", "The mean index rises by 0.0634 from 656 to 486 nm, for an Abbe number of 15.9, which doesn't count, since the crystal absorbs at or near those wavelengths.", "Sunlight (AM1.5G) offers 10.0 mA/cm² above the band gap of 2.24 eV, of which a film 500 nm thick on a mirror, with no reflection at its front, absorbs 7.4. With only the radiative loss of a perfect absorber with that gap, a film's efficiency would be 13.1%."]}, "run_times": {"this_property": ["HSE06 single point with band energies (7 atoms, 243 k-points, bands at 4 k-points): 8 s on 16 vCPUs (AMD EPYC).", "r²SCAN+rVV10 single point with independent-particle optics (7 atoms, 243 k-points, 49 bands, k·p interpolation between the k-points): 27 s on 4 vCPUs (Intel Xeon).", "r²SCAN+rVV10 single point with independent-particle optics (7 atoms, 243 k-points, 1 k-point for the optics, 10 empty bands): 10 s on 4 vCPUs (Intel Xeon).", "Together these used 4.6 vCPU-minutes."]}}